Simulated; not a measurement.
{"formula": "Y4Al2O9", "space_group": "P2_1/c", "property": "point defect", "of": {"defect": "interstitial O"}, "method": {"name": "HSE06 supercell at one k-point, with the atoms held where r²SCAN left them after a search in PBEsol, and corrected for its size", "program": "VASP 6.6.1, with our DFT code for the band gap and the permittivities, and pydefect 0.10.1 for the correction", "known_error": "This sort of defect wasn't checked systematically, but donors' levels deeper than 0.1 eV were 0.3 eV from measured ones on average, and anion vacancies' 0.5 eV."}, "notes": ["Charges from +2 to −2 were calculated, in a supercell of 120 atoms whose images lie 11.2 Å apart. There, at one mean-value k-point, away from Γ, VASP relaxed 17 defect structures with PBEsol, and then, with r²SCAN, the best at each charge that the defect held. A relaxation stops, often at its first step in the second functional, once it is predicted to gain under 4 meV more in the first or 8 meV in the second, and that gain is counted. One that runs out of steps may have up to 50 meV left. The size correction (after Kumagai and Oba) uses a static permittivity of 12.4 to 14.3 by axis.", "Each charge's spin was chosen in PBEsol, at a k-point that splits degenerate levels, so a higher one may be the true one. Only its likeliest places were calculated, so a lower one may have been missed. Only the nearest neighbours are listed, so longer bonds may be left out.", "The remaining notes are on the crystal's structure and ground state.", "The gap in r²SCAN is typically 20 to 30% too narrow, by our tests."], "caution": "Some of these results are doubtful; see the notes after them.", "structure": {"cell": {"a": 7.347, "b": 10.415, "c": 11.135, "beta": 108.35}, "sites": [["Y", "4e", 0.0852, 0.117, 0.4117], ["Y", "4e", 0.2321, 0.6118, 0.7131], ["Y", "4e", 0.2764, 0.0941, 0.8051], ["Y", "4e", 0.4092, 0.6326, 0.0587], ["Al", "4e", 0.0883, 0.6801, 0.3842], ["Al", "4e", 0.4551, 0.1748, 0.1243], ["O", "4e", 0.0258, 0.5244, 0.3293], ["O", "4e", 0.0332, 0.2286, 0.7477], ["O", "4e", 0.1134, 0.7366, 0.5366], ["O", "4e", 0.1891, 0.0033, 0.6064], ["O", "4e", 0.3185, 0.7228, 0.3824], ["O", "4e", 0.3218, 0.2366, 0.9779], ["O", "4e", 0.3334, 0.0002, 0.3911], ["O", "4e", 0.4329, 0.0104, 0.1414], ["O", "4e", 0.4759, 0.2418, 0.7659]], "relaxed_in": "r²SCAN", "starting_structure": "a calculated one from the Materials Project"}, "values": {"host_band_gap_eV": 6.13, "stable_charges": [1, 0, -2], "transition_levels": [{"charges": "+1/0", "above_valence_band_eV": 0.92, "below_conduction_band_eV": 5.2}, {"charges": "0/-2", "above_valence_band_eV": 2.61, "below_conduction_band_eV": 3.52}]}, "ground_state": {"method": "r²SCAN", "program": "our DFT code", "energy_above_hull_meV_per_atom": 22, "magnetic_order": "none"}, "notes_on_the_results": {"notes": ["VASP then ran HSE06 on five of the defect's structures and on the perfect cell, with the atoms held. Those are the states that were stable in r²SCAN or might become so, and the hybrid hasn't tested any other charge. The valence-band top is the perfect cell's highest level, moved by r²SCAN's step from its k-point to the true top, and the gap of 6.1 eV is HSE06's by our DFT code.", "As the Fermi level rises through the gap, the defect's charge goes from +1 to 0, then −2. (+1/0) lies 0.92 eV above the valence-band top and 5.20 eV below the conduction-band bottom. (0/−2) lies 2.61 eV above the valence-band top and 3.52 eV below the conduction-band bottom. It takes more than one electron at once (negative U), and there the charge −1 lies 0.41 eV higher.", "Counting from the valence-band top, the study from r²SCAN's energies, in the same gap, has (+2/+1) at 0.02 eV; (+1/0) at 1.11 eV; (0/−2) at 2.55 eV.", "At a charge of −2, it has 2 Al at 1.82 Å and 1 Y at 2.24 Å. At a charge of 0, it has 1 O at 1.51 Å, and one O atom has moved 0.9 Å away from it. At a charge of +1, with one unpaired electron and 72% of the atoms' spin on two O, it has 1 O at 1.41 Å.", "At a charge of +1, HSE06 leaves a force of 2.3 eV/Å, net of any in the perfect cell, on an atom, so that state might gain up to some tenths of an eV by relaxing.", "In the study in r²SCAN, the last hole at a charge of +1 is bound hardly more deeply, if at all, than one that traps itself in the perfect crystal, which gains 0.97 eV with its self-interaction avoided. So it may belong or pass to the host, and that charge may not be stable. HSE06 often makes so wide a gap too narrow, by a few tenths of an eV or, in the widest, by over 2 eV, so levels may lie further from one edge or both than is given, and one just inside the true gap may be missed.", "Another form of this crystal is 2 meV per atom lower, so this one may be unstable to a distortion that this supercell can't hold."]}, "run_times": {"this_property": ["Our DFT code, r²SCAN single point (60 atoms, 12 k-points): 17 s on 16 vCPUs (AMD EPYC).", "Our DFT code, HSE06 single point with band energies (60 atoms, 6 k-points, bands at 1 k-point): 2.3 min on 32 vCPUs (AMD EPYC).", "Our DFT code, r²SCAN single point with band energies (60 atoms, 36 k-points, bands at 4 k-points): 21 s on 16 vCPUs (AMD EPYC).", "Our DFT code, r²SCAN DFPT Γ-point phonons, permittivity and Born charges with their ground state (60 atoms, 12 k-points, further k-points of its own for the field's response): 6.9 min on 16 vCPUs (AMD EPYC).", "pydefect, finite-size charge corrections, 20 runs: 2 to 3 s each on 4 vCPUs, summing to 49 s.", "Its runs, timed or not, include those on the perfect crystal, and the semilocal search for the defect's structures."]}}